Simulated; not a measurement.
{"formula": "EuYIn2", "space_group": "P4/mmm", "property": "orbital make-up of the electronic states", "method": {"name": "r²SCAN, with Löwdin's projections of the states", "program": "our DFT code", "known_error": "In our tests on 61 crystals, our DFT code and VASP agreed within 0.05 eV on a centre and 1 point on a share nine times in ten, but another choice of orbitals often changes a share by 10 to 60% of itself, and typically moves a centre by 0.1 eV, or by 0.3 for an early metal's d and 0.7 for a metal's p."}, "notes": ["Our DFT code projects the states on free atoms' orbitals, made orthogonal by Löwdin's method, and our own script averages over energy, so counts and shares are approximate.", "A shell's centre is the mean energy of the middle 80% of its filled states, over all its element's atoms, and its marks are the means around their 10% and 90% points. Its count includes its share of the bonds, so a formally empty shell has one too.", "Energies are from the Fermi level, and states are counted down to −12 eV, or −17 for Eu 5d, Y 4d, In 5s and In 5p. A shell may have gaps between its marks, so its centre is a mean and needn't be a level. Weight in a distant band can pull a mark far out, and the centre too.", "Densities of states are of both spins, and are converged to about 5%, except beside narrow peaks and in dips. Those at the Fermi level are averaged over about 0.1 eV, so beside a steep edge they take in its tail.", "The rest of the states lies in shells that aren't named, such as most elements' outer s, or in no orbital, as between the atoms. Most metals' empty p shells aren't projected on, so their neighbours' counts and shares take in part of that weight.", "The d shells of Eu and Y are wide enough to take in part of the neighbours' states, so their weight in the filled states and at the Fermi level can be too high.", "These states are calculated without spin–orbit coupling, which would split Eu 4f and In 5p.", "The remaining notes are on the crystal's structure and ground state.", "r²SCAN puts Eu's filled 4f levels too high, which narrows the gap of a compound of divalent Eu or closes it, and its volume can be 5% too small.", "A non-collinear magnetic order, of which none was calculated, may be lower.", "r²SCAN can choose the wrong magnetic order in a metal."], "caution": "The crystal's structure or ground state is in some doubt; see the notes after the results.", "values": {"filled_shells": {"Eu 5d": {"electrons_per_atom": 1.7, "centre_eV": -2.34, "lower_mark_eV": -5.8, "upper_mark_eV": -0.3}, "Eu 4f": {"electrons_per_atom": 6.8, "centre_eV": -0.46, "lower_mark_eV": -0.6, "upper_mark_eV": -0.4}, "Y 4d": {"electrons_per_atom": 2.0, "centre_eV": -1.93, "lower_mark_eV": -5.4, "upper_mark_eV": -0.2}, "In 5s": {"electrons_per_atom": 1.2, "centre_eV": -5.6, "lower_mark_eV": -6.9, "upper_mark_eV": -3.2}, "In 5p": {"electrons_per_atom": 2.1, "centre_eV": -1.83, "lower_mark_eV": -4.7, "upper_mark_eV": -0.5}}, "states_at_the_fermi_level_per_eV_per_atom": 0.72, "mean_states_per_eV_per_atom_in_ranges_from_the_fermi_level": {"−1.5 to 0 eV": 1.71, "−0.3 to 0 eV": 0.82, "0 to 0.3 eV": 0.55, "0 to 1.5 eV": 0.85}, "shares_at_the_fermi_level_percent": {"Y 4d": 34, "In 5p": 24, "Eu 5d": 22, "Eu 4f": 14, "In 5s": 3, "the rest": 3}, "states_at_the_fermi_level_per_eV_per_atom_of_its_element": {"Eu 5d": 0.64, "Eu 4f": 0.41, "Y 4d": 0.98, "In 5s": 0.04, "In 5p": 0.34}}, "structure": {"cell": {"a": 3.839, "c": 7.694}, "sites": [["Eu", "1a", 0, 0, 0], ["Y", "1b", 0, 0, 0.5], ["In", "2h", 0.5, 0.5, 0.2675]], "relaxed_in": "r²SCAN", "starting_structure": "a calculated one from the Alexandria database"}, "ground_state": {"method": "r²SCAN", "program": "our DFT code", "energy_above_hull_meV_per_atom": 4, "magnetic_order": "antiferromagnetic", "kind_of_order_is_decided_in_this_method": false}, "notes_on_the_results": {"notes": ["Within 1.5 eV of the Fermi level the density of states, per eV and atom and averaged over about 0.1 eV, is highest (7.45) at −0.45 eV. It stays above half of that from −0.58 to −0.33 eV. Within 1.5 eV of the Fermi level it is lowest (0.46) at +0.25 eV.", "The remaining notes are on the crystal's structure and ground state.", "Learned potentials relaxed some other structures of this formula and put them higher, and DFT didn't calculate them, so one may still be lower.", "The magnetic order is undecided, since the lowest states are too close to rank with confidence.", "In its magnetic order, a distortion strains the crystal by up to 0.4%, which is averaged out in the structure that is given."]}, "run_times": {"this_property": ["Our DFT code, r²SCAN single point with density of states (8 atoms, 225 k-points, 1,377-point k-mesh for the density of states, spin-polarised): 67 s on 16 vCPUs (Intel Xeon)."]}}